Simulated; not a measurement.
{"formula": "Sc2ZrAu2", "space_group": "P4/mbm", "property": "orbital make-up of the electronic states", "method": {"name": "r²SCAN, with Löwdin's projections of the states", "program": "our DFT code", "known_error": "In our tests on 61 crystals, our DFT code and VASP agreed within 0.05 eV on a centre and 1 point on a share nine times in ten, but another choice of orbitals often changes a share by 10 to 60% of itself, and typically moves a centre by 0.1 eV, or by 0.3 for an early metal's d and 0.7 for a metal's p."}, "notes": ["Our DFT code projects the states on free atoms' orbitals, made orthogonal by Löwdin's method, and our own script averages over energy, so counts and shares are approximate.", "A shell's centre is the mean energy of the middle 80% of its filled states, over all its element's atoms, and its marks are the means around their 10% and 90% points. Its count includes its share of the bonds, so a formally empty shell has one too.", "Energies are from the Fermi level, and states are counted down to −12 eV, or −17 for Sc 3d and Zr 4d. A shell may have gaps between its marks, so its centre is a mean and needn't be a level. Weight in a distant band can pull a mark far out, and the centre too.", "Densities of states are of both spins, and are converged to about 5%, except beside narrow peaks and in dips. Those at the Fermi level are averaged over about 0.1 eV, so beside a steep edge they take in its tail.", "The rest of the states lies in shells that aren't named, such as most elements' outer s, or in no orbital, as between the atoms. Most metals' empty p shells aren't projected on, so their neighbours' counts and shares take in part of that weight.", "The d shell of Sc is wide enough to take in part of the neighbours' states, so its weight in the filled states and at the Fermi level can be too high.", "These states are calculated without spin–orbit coupling, which would split Au 5d."], "values": {"filled_shells": {"Sc 3d": {"electrons_per_atom": 1.9, "centre_eV": -1.93, "lower_mark_eV": -5.6, "upper_mark_eV": -0.2}, "Zr 4d": {"electrons_per_atom": 3.1, "centre_eV": -1.15, "lower_mark_eV": -4.8, "upper_mark_eV": -0.1}, "Au 5d": {"electrons_per_atom": 9.5, "centre_eV": -5.24, "lower_mark_eV": -6.0, "upper_mark_eV": -4.3}}, "states_at_the_fermi_level_per_eV_per_atom": 0.83, "mean_states_per_eV_per_atom_in_ranges_from_the_fermi_level": {"−1.5 to 0 eV": 0.81, "−0.3 to 0 eV": 1.25, "0 to 0.3 eV": 0.59, "0 to 1.5 eV": 1.02}, "shares_at_the_fermi_level_percent": {"Sc 3d": 37, "Zr 4d": 35, "Au 5d": 3, "the rest": 24}, "states_at_the_fermi_level_per_eV_per_atom_of_its_element": {"Sc 3d": 0.77, "Zr 4d": 1.47, "Au 5d": 0.067}}, "structure": {"cell": {"a": 7.787, "c": 3.406}, "sites": [["Sc", "4g", 0.1642, 0.6642, 0], ["Zr", "2b", 0, 0, 0.5], ["Au", "4h", 0.3663, 0.8663, 0.5]], "relaxed_in": "r²SCAN", "starting_structure": "a calculated one from the Alexandria database"}, "ground_state": {"method": "r²SCAN", "program": "our DFT code", "energy_above_hull_meV_per_atom": 66, "magnetic_order": "none"}, "notes_on_the_results": {"notes": ["Within 1.5 eV of the Fermi level the density of states, per eV and atom and averaged over about 0.1 eV, is highest (1.82) at +0.75 eV. Within 1.5 eV of the Fermi level it is lowest (0.37) at −1.35 eV."]}, "run_times": {"this_property": ["Our DFT code, r²SCAN single point with density of states (10 atoms, 250 k-points, 1,539-point k-mesh for the density of states): 36 s on 16 vCPUs (Intel Xeon)."]}}